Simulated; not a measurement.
{"subject": "Diffusion of one In adatom on bare β-Mo₂N(001)", "series": ["Adatoms on bare β-Mo₂N(001), in which the adatom changes", "In adatoms on bare faces of compounds and semiconductors, in which the substrate changes"], "substrate": "The cell has Mo₆₄N₃₂ and one adatom, in 12.01 × 12.01 Å at 90°, and is 21.9 Å high. The slab was cut from the bulk crystal, with 4 atomic layers. The lowest 2 are held at the bulk's places. The best arrangements from annealing with the learned potential PET-MAD-S were at most 0.01 eV lower in DFT. Its lattice constants are r²SCAN+rVV10's. In r²SCAN+rVV10 this slab is slightly lower with weak magnetic moments, which may be an artefact of the functional. The clean slab was relaxed in each semilocal method, also from one random shake, which found nothing lower by over 0.02 eV.", "method": {"rev-vdW-DF2": "Plane-wave PAW in the DFT code, with a cutoff of 510 eV (the middle of a smooth one), 3 × 3 k-points centred on Γ, Gaussian smearing of 0.15 eV extrapolated to zero, and a dipole correction. Sites and saddles were run without spin, unless a test of each found a lower magnetic state. Each site and saddle is converged to 0.03 eV/Å on DFT's own forces, and each saddle's DFT curvature along its path is negative or nearly zero, unless a doubt says otherwise. Forces had an SCF tolerance of 1e-6 eV an atom, which is looser than the default. Each energy had the default, and the program's search for lower electronic states. In a magnetic slab that search keeps the order of the slab's moments.", "r²SCAN+rVV10": "Converged in the same way in the same cell, with a cutoff of 510 eV. Its points began at rev-vdW-DF2's, and it had no search of its own for other sites or paths.", "RPBE": "Converged in the same way in the same cell, with a cutoff of 510 eV. Its points began at rev-vdW-DF2's, and it had no search of its own for other sites or paths.", "search": "The learned potential PET-MAD-S v1.6.0 and then PET-OMAD-S v1.0.0, corrected to this case's 23 rev-vdW-DF2 points, proposed the structures. From 9 unlike places it found 2 sites and traced 1 path between sites. Exchange with the surface's atoms isn't covered. Every energy here is DFT's, but which sites a saddle joins, and the stability of each point in other directions, rest on that corrected potential.", "left_out": "The energies have no zero-point or thermal part, and no spin–orbit coupling. The cell is neutral, and the surface has no defects but those named."}, "known_errors": ["Against 87 measured barriers on flat faces, mostly of metals, r²SCAN+rVV10's median error is 26% (0.08 eV), more often too high than too low, which misses our mark of 20%. Between cases that share an adatom or a substrate and differ by over 0.1 eV, it has the right order in 169 of 186 pairs, with a mean error of 47% of the mean difference. The measurements have errors too, and those of different laboratories sometimes differ severalfold. Only 9 of them aren't on metals (Ge(001), Si(001), TiO2(110), graphene), and there the median error is 31% (0.09 eV), or 26% in PBEsol.", "Against 26 measured adsorption energies of metal atoms, nearly all on metals, r²SCAN+rVV10's median error is 26% (0.53 eV; always guessing the measured median gives 15%), and it binds too strongly in 21. That misses our mark of 10%.", "A harder search from other starts, begun on another potential, was made for 19 random cases of this sort (4 slower ones, on the less symmetric faces above all, had not ended, and may do worse). It changed 1 of 18 barriers by over 0.03 eV (+0.12 eV), and 3 more had a value in only one of the searches. Rearranged structures are only met by chance, and it met one over 0.1 eV below the usual search's lowest in 4 of those cases. In one its lowest site was 0.1 eV (3%) lower.", "Thicker or wider slabs of this sort weren't tried with an adatom."], "meanings": "An adsorption energy is from the clean slab and the free atom, and is negative where the atom binds. A barrier for hopping is the highest saddle on the lowest route that was found from the adatom's lowest site to a copy of it, less that site's energy. A structure counts as rearranged, and not as a site, if an atom of the slab has left its place, or if the adatom lies over 2 Å below where it would touch the slab from above (by covalent radii).", "doubts": ["Some of these results are doubtful; see the notes after them."], "energies_eV": {"barrier for hopping, in the easiest direction": {"rev-vdW-DF2": 0.516, "r²SCAN+rVV10": 0.58, "RPBE": 0.399}, "adsorption energy": {"rev-vdW-DF2": -2.934, "r²SCAN+rVV10": -3.136, "RPBE": -2.184}}, "agreement_between_methods": ["The barrier for hopping spans 0.181 eV among these 3 methods, or 36% of their mean size.", "The adsorption energy spans 0.952 eV among these 3 methods, or 35% of their mean size.", "They agree on the sign of each energy that more than one of them gives."], "rates_per_second": {"about": "At 25, 100, 250 and 400 °C, for crossing one copy of that saddle from the site that its barrier counts from, by transition-state theory with no tunnelling or recrossing. Every method takes rev-vdW-DF2's prefactors, which treat the adatom alone, on a held slab, as a quantum harmonic oscillator. The prefactors haven't been checked against measurements, and an error of 0.1 eV in a barrier changes a rate 49-fold at 25 °C and 5.6-fold at 400 °C.", "hopping, in the easiest direction": {"prefactor": "3.5e12, 3.5e12, 3.5e12, 3.5e12 (from vibrations of 2.3, 2.7 and 3.2 THz at the site, and 1.8 and 3.1 THz across the saddle)", "rev-vdW-DF2": "6.7e3, 3.8e5, 3.7e7, 4.8e8", "r²SCAN+rVV10": "5.5e2, 5.1e4, 9.0e6, 1.6e8", "RPBE": "6.3e5, 1.4e7, 5.0e8, 3.6e9", "fastest_over_slowest": "1.1e3, 2.8e2, 55, 23"}}, "routes_in_rev-vdW-DF2": {"barrier for hopping, in the easiest direction": "Routes of this height span the whole plane. On the corrected potential one of them has 2 moves, of 3.0 and 3.0 Å, and advances by (3.0, -3.0) Å."}, "sites_and_saddles_in_rev-vdW-DF2": {"lowest site": {"nearest_neighbours_A": "2 Mo at 2.90, 2 Mo at 2.92", "height_over_the_clean_slab's_outermost_atom_A": 1.69, "most_displaced_atom_of_the_slab": "N, by 0.07 Å", "adatom's_Bader_charge_e": 0.0, "adatom's_Hirshfeld_moment_muB": 0.0, "change_in_the_work_function_eV": 0.11, "atoms_around_the_adatom_A": "In 0.00 0.00 0.00; Mo 1.51 -1.51 -1.96; Mo -1.51 1.51 -1.96; Mo -1.49 -1.49 -2.02; Mo 1.49 1.49 -2.02; N 0.01 -3.05 -1.74; N -3.05 0.01 -1.74; N 3.05 -0.01 -1.74; N -0.01 3.05 -1.74; Mo 0.00 0.00 -3.75"}, "saddle of the hop": {"energy_over_the_lowest_site_eV": 0.516, "nearest_neighbours_A": "1 N at 2.59, 1 Mo at 2.89, 1 Mo at 2.92", "height_over_the_clean_slab's_outermost_atom_A": 2.13, "most_displaced_atom_of_the_slab": "N, by 0.10 Å", "adatom's_Bader_charge_e": 0.18, "adatom's_Hirshfeld_moment_muB": 0.0, "change_in_the_work_function_eV": -0.06, "adatom's_rough_share_of_the_motion_along_the_path": 0.98, "atoms_around_the_adatom_A": "In 0.00 0.00 0.00; N 0.09 -1.33 -2.23; Mo -1.46 0.20 -2.49; Mo 1.65 0.25 -2.40; Mo -1.46 -2.82 -2.42; N -2.95 1.72 -2.15; Mo 1.58 -2.81 -2.50; N 3.11 1.73 -2.12"}, "other site 1": {"energy_over_the_lowest_site_eV": 0.422, "nearest_neighbours_A": "1 N at 2.33, 2 Mo at 3.18, 2 Mo at 3.21", "height_over_the_clean_slab's_outermost_atom_A": 2.03, "most_displaced_atom_of_the_slab": "N, by 0.30 Å", "adatom's_Bader_charge_e": 0.18, "adatom's_Hirshfeld_moment_muB": 0.0, "change_in_the_work_function_eV": 0.0, "atoms_around_the_adatom_A": "In 0.00 0.00 0.00; N 0.00 0.00 -2.33; Mo 1.55 1.55 -2.30; Mo -1.56 -1.56 -2.30; Mo -1.51 1.51 -2.40; Mo 1.51 -1.51 -2.40"}}, "clean_surface": {"work_function_eV": {"rev-vdW-DF2": 4.14, "r²SCAN+rVV10": 3.77, "RPBE": 3.64}, "top_layer's_d_band_centre_from_the_Fermi_level_eV": {"rev-vdW-DF2": {"Mo": -0.27}}, "largest_Hirshfeld_moment_of_an_atom_muB": {"rev-vdW-DF2": 0.0, "r²SCAN+rVV10": 0.51, "RPBE": 0.0}}, "free_atom": {"moment_muB": {"rev-vdW-DF2": 1.0, "r²SCAN+rVV10": 1.0, "RPBE": 1.0}}, "notes_on_the_results": {"doubts": ["The clean slab is magnetic in r²SCAN+rVV10 (up to 0.51 μB on an atom), but not in rev-vdW-DF2 and RPBE. That magnetism may be an error of the functional, which its values then carry."]}, "run_times": ["r²SCAN+rVV10 relaxation of a clean slab (96 atoms): 3,805 s on 16 vCPUs (AMD EPYC).", "rev-vdW-DF2 relaxation of a clean slab, 2 runs (96 atoms): 217 to 707 s each on 16 vCPUs (AMD EPYC).", "search for sites and paths on the learned potential PET-MAD-S v1.6.0 (97 atoms): 160 s on 8 vCPUs (AMD EPYC).", "rev-vdW-DF2 single points that steer the search in the DFT code, 3 runs (97 atoms): 255 to 644 s each on 16 vCPUs (AMD EPYC, Intel Xeon).", "search for sites and paths on the learned potential PET-OMAD-S v1.0.0, corrected to the DFT points so far, 2 runs (97 atoms): 163 to 171 s each on 8 vCPUs (AMD EPYC, Intel Xeon).", "rev-vdW-DF2 points that settle a minimum, and its search for lower states, in the DFT code, 2 runs (97 atoms): 400 to 1,000 s each on 16 vCPUs (AMD EPYC, Intel Xeon).", "rev-vdW-DF2 points that settle a saddle, and its search for lower states, in the DFT code (97 atoms): 751 s on 16 vCPUs (Intel Xeon).", "rev-vdW-DF2 single point of a clean slab, with the search for lower states, in the DFT code (96 atoms): 525 s on 16 vCPUs (AMD EPYC).", "rev-vdW-DF2 states of a free atom in the DFT code (1 atoms): 142 s on 8 vCPUs (AMD EPYC).", "rev-vdW-DF2 single points for the adatom's vibrations in the DFT code, 2 runs (97 atoms): 568 to 794 s each on 16 vCPUs (Intel Xeon 6975P-C, Intel Xeon Platinum 8259CL).", "r²SCAN+rVV10 single point of a clean slab, with the search for lower states, in the DFT code (96 atoms): 1,159 s on 16 vCPUs (AMD EPYC).", "r²SCAN+rVV10 states of a free atom in the DFT code (1 atoms): 201 s on 8 vCPUs (AMD EPYC).", "r²SCAN+rVV10 points that settle a minimum, and its search for lower states, in the DFT code (97 atoms): 1,937 s on 32 vCPUs (Intel Xeon).", "r²SCAN+rVV10 points that settle a saddle, and its search for lower states, in the DFT code (97 atoms): 1,451 s on 32 vCPUs (AMD EPYC).", "RPBE relaxation of a clean slab, 2 runs (96 atoms): 234 to 774 s each on 16 vCPUs (AMD EPYC).", "RPBE single point of a clean slab, with the search for lower states, in the DFT code (96 atoms): 645 s on 16 vCPUs (AMD EPYC).", "RPBE states of a free atom in the DFT code (1 atoms): 85 s on 8 vCPUs (Intel Xeon).", "RPBE points that settle a minimum, and its search for lower states, in the DFT code (97 atoms): 725 s on 16 vCPUs (Intel Xeon).", "RPBE points that settle a saddle, and its search for lower states, in the DFT code (97 atoms): 868 s on 16 vCPUs (Intel Xeon)."]}